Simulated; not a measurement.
{"formula": "Co2SiO4", "space_group": "Pnma", "property": "the elastic constants, and the bulk, shear and Young's moduli", "method": {"name": "small strains, starting from the crystal as relaxed in LAK", "program": "VASP 6.6.1", "run_in": "LAK", "as_run": ["VASP strained the relaxed crystal, in LAK."], "in_general": "The cell is strained slightly along each independent direction, its atoms are relaxed, and the elastic constants are read from the stresses, in the ground state's own method and magnetic order. The moduli are Hill's means for a dense polycrystal at 0 K. They say how a perfect crystal gives at first, and nothing of when it yields or breaks. Our DFT code, VASP or ABINIT gives the forces and stresses, and our own scripts fit the constants to them. Outside our DFT code they also relax the atoms, and they correct VASP's stress for its cutoff."}, "notes": ["VASP strained the relaxed crystal, in LAK."], "caution": "Some of these results are doubtful; see the notes after them.", "values": {"bulk_modulus_in_GPa": null, "shear_modulus_in_GPa": null, "Young's_modulus_in_GPa": null}, "structure": {"cell": {"a": 10.359, "b": 6.051, "c": 4.802}, "sites": [["Co", "4a", 0, 0, 0], ["Co", "4c", 0.2232, 0.25, 0.4927], ["Si", "4c", 0.4044, 0.25, 0.9289], ["O", "4c", 0.0501, 0.25, 0.7128], ["O", "4c", 0.4072, 0.25, 0.2669], ["O", "8d", 0.1639, 0.5348, 0.2834]], "relaxed_in": "LAK", "starting_structure": "a measured one from the Crystallography Open Database"}, "notes_on_the_results": {"notes": ["Stiffness: no reliable result. The energy jumps in a strained cell, as it does where the electrons end in another state, so the stresses give no reliable elastic constants.", "A linear fit to the stresses all the same gives, in GPa, C₁₁ = 194, C₁₂ = 116, C₁₃ = 136, C₂₂ = 191, C₂₃ = 61.2, C₃₃ = 284, C₄₄ = 50.3, C₅₅ = 28.0, C₆₆ = 35.8 (atoms relaxed under strains of about 1%, x along a and y in the plane of a and b). Hill's mean of those gives a bulk modulus of 141 GPa and a shear modulus of 42.6 GPa. These numbers may be far off, and don't count as results."]}, "run_times": {"this_calculation": ["The learned potential PET-OMat, finite-difference Hessian to precondition DFT's relaxation, 7 runs (28 atoms): 14 to 17 s each on 4 vCPUs (AMD EPYC), summing to 1.9 min.", "VASP, LAK relaxation in a fixed cell for the elastic constants, 8 runs (28 atoms, 72 k-points, spin-polarised): from 89 min (13 steps) to 8.6 h (18 steps) on 32 vCPUs, summing to 21 h.", "VASP, LAK relaxation in a fixed cell for the elastic constants, unconverged (28 atoms, 72 k-points, spin-polarised, 26 steps): 6.8 h on 32 vCPUs (Intel Xeon).", "VASP, LAK single point for the elastic constants (28 atoms, 72 k-points, spin-polarised): 57 min on 16 vCPUs (Intel Xeon).", "VASP, LAK relaxation in a fixed cell for the elastic constants, unfinished (28 atoms, 72 k-points, spin-polarised): 10 h on 32 vCPUs (AMD EPYC).", "Together these used 1222 vCPU-hours."]}}